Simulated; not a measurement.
{"formula": "Sr2Rh3AuSn4", "space_group": "P-4m2", "property": "Mössbauer parameters", "of": {"nucleus": "119Sn"}, "method": {"name": "r²SCAN", "program": "dft", "known_error": "In our tests its isomer shifts missed 27 measured ones by 0.12 mm/s on average, and its splittings were typically a quarter off, and too large for tin(II)."}, "notes": ["The parameters are for atoms at rest. Velocities are for the γ ray of 23.87 keV. The splitting has the sign of eQVzz, for the excited level's tabulated quadrupole moment Q of −132 mb (Stone, IAEA, INDC(NDS)-0833, 2021). A site's number counts its element's sites in the structure's order.", "The isomer shift is against CaSnO₃ or SnO₂, from the density at the nucleus by a straight line that is fitted to the measured shifts of 27 sites. How well it ranks similar crystals hasn't been tested.", "Spin–orbit coupling is left out, which can move the gradients at and beside Au and Sn. In our tests it moved some heavy elements' by next to nothing, and Bi's in Bi₂Se₃ by over half."], "values": {"sites": {"Sn1": {"isomer_shift_mm_per_s": 1.76, "quadrupole_splitting_mm_per_s": 0.48, "Vzz_1e21_V_per_m2": -5.76, "asymmetry": 0, "Vzz_axis": "along c"}, "Sn2": {"isomer_shift_mm_per_s": 1.76, "quadrupole_splitting_mm_per_s": 0.57, "Vzz_1e21_V_per_m2": -6.89, "asymmetry": 0, "Vzz_axis": "along c"}, "Sn3": {"isomer_shift_mm_per_s": 1.77, "quadrupole_splitting_mm_per_s": -0.52, "Vzz_1e21_V_per_m2": 6.09, "asymmetry": 0.48, "Vzz_axis": "at right angles to c"}}, "mean_isomer_shift_mm_per_s": 1.76}, "structure": {"cell": {"a": 4.666, "c": 10.528}, "sites": [["Sr", "2g", 0, 0.5, 0.2455], ["Rh", "1a", 0, 0, 0], ["Rh", "2g", 0, 0.5, 0.6226], ["Au", "1b", 0.5, 0.5, 0], ["Sn", "1c", 0.5, 0.5, 0.5], ["Sn", "1d", 0, 0, 0.5], ["Sn", "2g", 0, 0.5, 0.87]], "relaxed_in": "r²SCAN", "starting_structure": "a calculated one from the Alexandria database"}, "ground_state": {"method": "r²SCAN", "program": "dft", "energy_above_hull_meV_per_atom": 61, "magnetic_order": "none"}, "notes_on_the_results": {"notes": ["By Löwdin's projections, Sn1's valence shell holds 1.33 s and 2.64 p electrons, of which the p orbital along the axis of Vzz holds 0.97 electrons, and the two across it 0.84 each on average; Sn2's valence shell holds 1.33 s and 2.63 p electrons, of which the p orbital along the axis of Vzz holds 0.97 electrons, and the two across it 0.83 each on average; Sn3's valence shell holds 1.37 s and 2.83 p electrons, of which the p orbital along the axis of Vzz holds 0.97 electrons, and the two across it 0.93 each on average. These counts move charge from anions to cations, so they compare only between sites with like neighbours, and to about 0.03 electron. In our tests an imbalance of under 0.2 electron followed the gradient poorly. In a few test crystals an s electron was worth about +3.6 mm/s of shift, and a p electron −0.4."]}, "run_times": {"this_property": ["r²SCAN single point with electric field gradients (10 atoms, 1,690 k-points): 37 s on 16 vCPUs (AMD EPYC).", "r²SCAN single point with electric field gradients (10 atoms, 784 k-points): 63 s on 4 vCPUs (AMD EPYC).", "r²SCAN single point (10 atoms, 384 k-points): 41 s on 4 vCPUs (AMD EPYC).", "Together these used 17 vCPU-minutes."]}}